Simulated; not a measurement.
{"formula": "YbNi3", "space_group": "R-3m", "property": "Bader charges", "method": {"name": "r²SCAN, with Bader's analysis of the density", "program": "our DFT code", "known_error": "In our tests on over 100 crystals, our DFT code's and VASP's mean charges of an element differed by 0.01 e in the median, and by about 0.3 e at most, in perchlorates, where our DFT code's match a calculation with all the electrons."}, "notes": ["Sites are numbered by element in the order of the structure's list, and are given only where an element's atoms differ by 0.05 e or more.", "A Bader charge is not an oxidation state: in a salt it's usually smaller, and in an alloy it also counts how the atoms share the space.", "Our own script averages the atoms' charges, and gives any maximum of the density on a bond between two like atoms of a non-metal or metalloid to those atoms.", "Electrons between the atoms, as in an electride, count as an atom's unless the density has a maximum there.", "The values leave out spin–orbit coupling.", "The remaining notes are on the crystal's structure and ground state.", "r²SCAN binds trivalent Yb too weakly, by about 0.6 eV for each Yb atom beyond its usual error, and divalent YbCl₂ by 0.4, in our tests against measurement. It also puts Yb's filled 4f levels too high, which narrows the gap of a compound of divalent Yb or closes it.", "r²SCAN can give a metal moments that are too large, or that the real one lacks, and can choose the wrong order."], "caution": "The crystal's structure or ground state is in some doubt; see the notes after the results.", "values": {"mean_charges_e": {"Yb": 1.35, "Ni": -0.45}, "charges_of_unlike_sites_e": {"Yb1": 1.46, "Yb2": 1.3, "Ni1": -0.61, "Ni2": -0.29, "Ni3": -0.48}, "mean_basin_volumes_Å3": {"Yb": 14.4, "Ni": 13.7}}, "structure": {"cell": {"a": 4.902, "c": 23.964}, "sites": [["Yb", "3a", 0, 0, 0], ["Yb", "6c", 0, 0, 0.1402], ["Ni", "3b", 0, 0, 0.5], ["Ni", "6c", 0, 0, 0.3329], ["Ni", "18h", 0.1667, 0.8333, 0.4145]], "relaxed_in": "r²SCAN", "starting_structure": "a calculated one from the Materials Project"}, "ground_state": {"method": "r²SCAN", "program": "our DFT code", "energy_above_hull_meV_per_atom": 0, "magnetic_order": "ferromagnetic", "kind_of_order_is_decided_in_this_method": false}, "notes_on_the_results": {"notes": ["The remaining notes are on the crystal's structure and ground state.", "The magnetic order is undecided, since the lowest states are too close to rank with confidence.", "Spin–orbit coupling takes the ground state's density of states at the Fermi level from 1.64 to 2.25 per eV per atom. So large a change may come from a sharp peak, and is then unreliable."]}, "run_times": {"this_property": ["Our DFT code, r²SCAN single point with Bader charges (12 atoms, 500 k-points, spin-polarised): 13 min on 16 vCPUs (Intel Xeon)."]}}